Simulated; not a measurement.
{"formula": "CoNiSi4", "space_group": "P4/mmm", "property": "optical response and colour of a metal", "method": {"name": "r²SCAN", "program": "dft", "known_error": "In our tests on 21 metals, its reflectance near 633 nm missed the measured one by 4 percentage points in the median, but by 19 to 28 in copper, TiN and AuAl₂, and in an earlier test by 38 in VN."}, "notes": ["The spectrum is that of independent particles, without local fields or spin–orbit coupling. The free electrons' damping isn't calculated, but taken as 0.1 eV. The transitions between bands are smeared by 0.1 eV, and their lifetimes, which would smooth peaks and dips, are left out.", "A reflectance is a flat surface's at normal incidence, and the colour is that of its mirror reflection in daylight. They and ε are means over polarisations. The film is free-standing and has that mean ε, and the sunlight is AM1.5G. The sphere is far smaller than the wavelength, and a value for a range is a mean over photon energy. The dip is the lowest clear local minimum from 390 to 750 nm, and its place is only rough.", "The lowest plasmon is taken as the first energy at which ε₁ rises through zero with an ε₂ under 2, or under 5 if that zero is sharp. The strongest peak of energy loss can lie far higher. Over 8 eV ε₁ often grazes zero, so the plasmon can be many eV wide, and another zero could have counted. Its energy hasn't been tested against measurement."], "values": {"unscreened_plasma_energy_of_free_electrons_eV": 5.8, "least_unscreened_plasma_energy_over_polarisations_eV": 5.54, "polarisation_of_plasmon_and_onset": "none, as they are those of the mean ε", "lowest_plasmon_eV": 20.6, "interband_onset_eV": null, "reflectance_percent": {"450 nm": 41, "550 nm": 35, "633 nm": 30, "650 nm": 29}, "permittivity_at_633_nm": {"ε1": 7.0, "ε2": 6.8}, "dip_in_reflectance": {"wavelength_nm": 720, "reflectance_percent": 26}, "interband_ε2": {"0.5 eV": 20, "0.75 eV": 25, "1 eV": 7.9, "1.25 eV": 4.8, "1.5 eV": 4.5, "2 eV": 6.5, "3 eV": 17, "5 eV": 11}, "colour_CIELAB": {"L*": 66, "a*": -2, "b*": -8, "C*": 9}, "sunlight_absorbed_by_an_opaque_piece_percent": 49, "daylight_through_a_10_nm_film_percent": 42, "width_of_hyperbolic_range_eV": 0.0, "absorption_of_a_small_sphere_in_water_um2_per_um3": {"400 to 700 nm": 9.1, "700 to 1350 nm": 13}, "mean_interband_ε2_from_800_to_2500_nm": 12}, "structure": {"cell": {"a": 3.773, "c": 5.33}, "sites": [["Co", "1a", 0, 0, 0], ["Ni", "1d", 0.5, 0.5, 0.5], ["Si", "4i", 0, 0.5, 0.2458]], "relaxed_in": "r²SCAN", "starting_structure": "an ordered model of a disordered alloy, made by putting other elements into a structure from the Materials Project or the Crystallography Open Database and relaxing it with the learned potential PET-OMat"}, "ground_state": {"method": "r²SCAN", "program": "dft", "energy_above_hull_meV_per_atom": 0, "magnetic_order": "none"}, "notes_on_the_results": {"notes": ["The free electrons' plasma energy is 5.80 eV (5.9 across c and 5.5 along c). The mean ε₁ first rises through zero at 1.57 eV, but with an ε₂ of 5.4 that is too damped to count as a plasmon. The lowest zero that is sharp, or has little loss, is the plasmon at 20.60 eV.", "Up to 8 eV, the mean ε₂ of the transitions between bands has local peaks of 28 at 0.6 eV, 18 at 3.2 eV and 19 at 5.6 eV. It is already over 1 at 0.3 eV, the lowest energy that is looked at, so no onset is given. A clear window, in which it stays under 1 just above the plasmon, is looked for only where the plasmon lies under 5 eV.", "At 633 nm, depending on the polarisation, it reflects 31% across c and 28% along c, a contrast of 2 points by the unrounded values.", "Between 0.5 and 5 eV, a small sphere of it in water absorbs with its most prominent peak at 1.46 eV, where its cross-section for each volume is 28 μm² per μm³ and ε is −3.3 + 5.5i for the polarisation that absorbs most. By 5 eV that cross-section has risen further, to 34. The sphere's plasmon needs ε₁ near −3.5 and a small ε₂."]}, "run_times": {"this_property": ["r²SCAN single point with independent-particle optics (6 atoms, 768 k-points, 35 empty bands): 4.1 min on 4 vCPUs (AMD EPYC)."]}}